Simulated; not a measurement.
{"formula": "SrPd2InSn", "space_group": "P4/nmm", "property": "plasma frequency and Fermi velocity", "method": {"name": "r²SCAN", "program": "The DFT code and BoltzTraP2 26.3.1", "known_error": "In our tests on 28 metals, its plasma frequencies missed the measured ones by 13% in the median and were mostly too high, most of all in the magnets Fe and FeSn, at 1.7 and 2.6 times the measured."}, "notes": ["BoltzTraP2 interpolated the bands from 594 irreducible k-points. The sums over the Fermi surface are at 300 K, without spin–orbit coupling. The plasma frequency is Drude's, unscreened. All electrons are taken to have one mean free path λ, which isn't calculated. Correlations that make electrons heavier are left out."], "values": {"plasma_frequency_eV": 4.99, "rms_fermi_velocity_1e5_m_per_s": 6.31, "resistivity_times_mean_free_path_1e-16_ohm_m2": 13.3, "lowest_plasma_frequency_eV": 4.31, "highest_plasma_frequency_eV": 5.29, "resistivity_times_mean_free_path_along_best_axis_1e-16_ohm_m2": 11.4, "resistivity_times_mean_free_path_along_worst_axis_1e-16_ohm_m2": 19.8}, "structure": {"origin_choice": 2, "cell": {"a": 4.642, "c": 10.826}, "sites": [["Sr", "2c", 0.25, 0.25, 0.241], ["Pd", "2a", 0.75, 0.25, 0], ["Pd", "2c", 0.25, 0.25, 0.6345], ["In", "2b", 0.75, 0.25, 0.5], ["Sn", "2c", 0.25, 0.25, 0.8785]], "relaxed_in": "r²SCAN", "starting_structure": "a calculated one from the Open Quantum Materials Database"}, "ground_state": {"method": "r²SCAN", "program": "dft", "energy_above_hull_meV_per_atom": 1, "magnetic_order": "none"}, "notes_on_the_results": {"notes": ["The plasma frequency is 5.29 eV in the ab plane and 4.31 along c, with a root mean square of 4.99. On their own k-mesh, these sums have 0.56 states per eV and atom at the Fermi level.", "The resistivity times λ is 11.4 × 10⁻¹⁶ Ω m² in the ab plane and 19.8 along c, with a harmonic mean of 13.3."]}, "run_times": {"this_property": ["r²SCAN single point with band energies (10 atoms, 196 k-points, bands at 40 k-points): 20 s on 4 vCPUs (AMD EPYC).", "r²SCAN single point with band energies, 6 runs (10 atoms, 196 k-points): from 13 s (bands at 228 k-points) to 21 s (bands at 320 k-points) on 16 vCPUs (AMD EPYC), summing to 1.8 min.", "BoltzTraP2, band interpolation and Boltzmann transport, 4 runs (10 atoms, 8 bands): from 7 s (40 irreducible k-points) to 8 s (594 irreducible k-points) on 4 vCPUs (Intel Xeon), summing to 29 s.", "Together these used 31 vCPU-minutes."]}}